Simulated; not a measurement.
{"formula": "K2BeF4", "space_group": "Pnma", "property": "refractive index and optical absorption", "method": {"name": "r²SCAN by independent particles, moved to HSE06's gap, without excitons, local fields, phonons or spin–orbit coupling", "program": "dft", "known_error": "In our tests on 54 crystals with direct gaps over 1.2 eV, it missed the refractive index measured below the gap by 3% on average, while Abbe numbers were about a quarter too high, and absorption near the edge was often only half the measured."}, "notes": ["The onsets rest on HSE06's gap, which is too narrow in such halides, and leave out excitons, which lower a real edge and so take back part of that error. In our tests on five, that gap lay from 1.5 eV under the measured edge of absorption to 0.3 above it.", "The remaining notes are on the crystal's structure and ground state.", "The gap of a halide in r²SCAN is typically 25 to 35% too narrow, by our tests."], "caution": "The crystal's structure or ground state is in some doubt; see the notes after the results.", "values": {"refractive_index_at_long_wavelengths": 1.39, "electronic_permittivity": 1.92, "refractive_index_at_589_nm": 1.39, "birefringence_at_long_wavelengths": 0.005, "birefringence_at_589_nm": 0.005, "abbe_number": 130, "onset_of_direct_absorption_at_1_per_μm_eV": 9.8, "onset_above_band_gap_eV": 0.36, "onset_of_direct_absorption_at_10_per_μm_eV": 10.39, "direct_absorption_at_589_nm_per_μm": 0, "efficiency_of_an_ideal_solar_cell_0.5_μm_thick_by_direct_absorption_percent": 0.0}, "structure": {"cell": {"a": 7.285, "b": 5.614, "c": 9.803}, "sites": [["K", "4c", 0.0143, 0.25, 0.1907], ["K", "4c", 0.3425, 0.25, 0.9076], ["Be", "4c", 0.2657, 0.25, 0.5799], ["F", "4c", 0.1919, 0.25, 0.4308], ["F", "4c", 0.4772, 0.25, 0.5856], ["F", "8d", 0.1893, 0.0252, 0.6517]], "relaxed_in": "r²SCAN", "starting_structure": "a calculated one from the Materials Project"}, "ground_state": {"method": "r²SCAN", "program": "dft", "energy_above_hull_meV_per_atom": 0, "magnetic_order": "none"}, "notes_on_the_results": {"notes": ["Every transition is moved up by 1.32 eV, which makes the least direct gap 9.45 eV, as in HSE06. That is also its band gap.", "The transition across r²SCAN's least direct gap, at Γ, is forbidden or nearly so: its Kane energy 2|p|²/m is under 0.01 eV. The first transition at that point whose mean Kane energy is 1 eV or more lies 0.36 eV higher.", "Direct absorption that is under 1 per μm, but can still matter in a thick piece, begins at the least direct gap of 9.45 eV.", "Some polarisation reaches 1 per μm at 9.75 eV, and at 9.90 eV all of them do, a spread of 0.15 eV. By axis, it is first reached at 9.90 eV along a, 9.75 eV along b and 9.81 eV along c.", "Up to 16 eV, the mean ε₂, smoothed by 0.1 eV, has a peak of 2.1 at 13.0 eV.", "The remaining notes are on the crystal's structure and ground state.", "The crystal's relaxation began in space group Pna2_1 with 28 atoms in the primitive cell, and ended within 0.03 Å of the higher symmetry of space group Pnma.", "Learned potentials relaxed some other structures of this formula and put them higher, and DFT didn't calculate them, so one may still be lower."]}, "run_times": {"this_property": ["HSE06 single point with band energies (28 atoms, 18 k-points, bands at 6 k-points): 27 s on 16 vCPUs (AMD EPYC).", "r²SCAN single point with independent-particle optics (28 atoms, 54 k-points, 200 bands, k·p interpolation between the k-points): 1.9 min on 4 vCPUs (AMD EPYC).", "r²SCAN single point with independent-particle optics (28 atoms, 54 k-points, 1 k-point for the optics, 69 empty bands): 46 s on 4 vCPUs (AMD EPYC).", "Together these used 18 vCPU-minutes."]}}